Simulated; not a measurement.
{"property": "adsorption energy", "adsorbate": "EtOH", "adsorbate_name": "ethanol", "adsorbate_formula": "C2H6O", "surface": "bare IrO₂(110)", "series": ["Adsorption of water and the alcohols, ROH, on bare IrO₂(110), changing the group R", "Adsorption of EtOH on the bare (110) faces of rutile oxides, changing the metal"], "definition": "The energy of the slab with one adsorbate, less those of the relaxed clean slab and the free adsorbate, so that a negative one means binding. It has no zero-point, thermal or spin–orbit term.", "method": "Plane-wave PAW DFT, with a dipole correction and Gaussian smearing of 0.2 eV, extrapolated to none. r²SCAN+rVV10 relaxed the slabs at a cutoff of 570 eV with a shifted 2×2 mesh, and their energies are single points with a Γ-centred 3×3 mesh. rev-vdW-DF2 and vdW-DF2 each relaxed the lowest structure and its references again, with no search of its own (so a looser form may be lower in it) and with the slab scaled to its own lattice, at 510 eV (570 for vdW-DF2). The free adsorbate is in a box, at Γ with 0.01 eV of smearing, relaxed from a conformer that the learned potential OrbMol chose. The DFT code's cutoffs are the middle of a smooth edge, and its single points have its search for lower electronic states. The slab's runs have no spin.", "slab": "The slab was cut from the bulk crystal, with 3 trilayers. The lowest is held at the bulk's places. Its cell has 72 O and 36 Ir, and one adsorbate on one side, which is 0.83 per nm².", "search": "The learned potential PET-MAD with D3 and another learned potential proposed poses from 240 starts and 48 further moves. DFT took a few steps in 10 trials, and went on to relax 3. The search was for the whole molecule, and didn't look for its reactions, whose products may lie much lower. Starts were put in contact, so a barrier may lie between the gas and a structure here.", "known_errors": "Against 5 measured energies of small molecules on RuO₂, IrO₂ and TiN, r²SCAN+rVV10 failed our check. It missed them by 0.47 eV on average (41% of their mean), mostly binding too strongly. The other methods' errors in the energies were 31% in rev-vdW-DF2, 17% in vdW-DF2 and 36% in RPBE. Against the RPA on its own structures, on Cu, Ru, Mo and TiN, r²SCAN+rVV10 bound molecules more strongly by 0.42 eV on average (44%, in 38 cases), and atoms and radicals by 0.45 eV (12%, in 17). rev-vdW-DF2 did so by 21% and 13%. In 70 random cases, two searches that were at least as thorough as this one differed by over 0.05 eV in five (by up to 1.2 eV, or about 50%), and in a sixth only one of them found a minimum with the molecule whole. So a lower structure is missed in a few per cent or more. In 25 cases, 1.3 to 2 times the area moved the energy by 0.02 eV on average (1%), and 0.19 at most. On ten metallic faces two more held layers moved CO's and O's energies by 0.06 eV on average (2%), and by 0.13 at most.", "notes": ["This thin slab shears by about 0.2 Å across its rows, which a thick one may not."], "adsorption_energy_eV": {"r²SCAN+rVV10": -2.63, "rev-vdW-DF2": -2.28, "vdW-DF2": -1.84}, "agreement": "The 3 functionals agree on the sign. They span 0.79 eV, or 30% of r²SCAN+rVV10's value.", "lower_product_from_another_start": {"about": "So in r²SCAN+rVV10 the whole adsorbate is at best metastable. The barrier to this wasn't calculated and may be high, and other products may lie lower.", "binding": "It is split into C2H5O (bonded to the surface's Ir) and H (bonded to the surface's O). Within the adsorbate 1 O–H bond opened.", "energy_from_the_same_zero_eV": {"r²SCAN+rVV10": -3.06, "rev-vdW-DF2": -2.64, "vdW-DF2": -2.22}}, "log10_of_the_desorption_rate_per_s": {"about": "Only an estimate, which takes the binding energy for the barrier. Its prefactor of 1e16 per second is assumed, and could be off by two or three powers of ten. Each 0.1 eV of error in the energy is about another, and r²SCAN+rVV10 mostly binds too strongly, so the true rate is probably higher, and may lie outside the range. A reaction may come first.", "150 °C": {"r²SCAN+rVV10": -15, "range_over_the_functionals": [-15, -6]}, "300 °C": {"r²SCAN+rVV10": -7, "range_over_the_functionals": [-7, 0]}}, "in_r²SCAN+rVV10": {"geometry": {"about": "A bond here is a distance within 0.4 Å of the sum of two covalent radii, or 0.3 Å with H.", "binding": "Its O is bonded to 1 Ir of the surface; 1 of its H is bonded to 1 Ir of the surface. It donates 1 hydrogen bond.", "bonds_to_the_surface": {"adsorbate O (which had bonds to 1 C and 1 H) to surface Ir (which had 5 O among its neighbours)": {"ang": [2.08], "bond_index_ICOBI": [0.37]}, "adsorbate H (which had bonds to 1 C) to surface Ir (which had 5 O among its neighbours)": {"ang": [1.86], "bond_index_ICOBI": [0.13]}}, "hydrogen_bonds_ang": [{"adsorbate O–H···O": 1.65}], "height_of_its_lowest_O_over_the_outermost_O_ang": 0.77, "its_most_changed_bonds_free_and_adsorbed_ang": {"O–H": [[0.96, 1.022]], "C–H": [[1.09, 1.148], [1.098, 1.09], [1.098, 1.092], [1.091, 1.094]], "C–O": [[1.426, 1.449]]}, "angles_free_and_adsorbed_deg": {"at its bonded O": [[108.3], [114.3]]}, "largest_move_in_the_slab_but_for_H_ang": {"O": 0.16}, "shortest_distance_to_its_periodic_images_ang": 7.86}, "parts_of_the_energy_eV": {"straining_the_slab": 0.23, "straining_the_adsorbate": 0.41, "joining_the_two_in_those_shapes": -3.27}, "rVV10's_term_within_the_whole_eV": -0.41, "bader_charges_e": {"net_on_the_adsorbate's_atoms": 0.26, "at_its_closest_bonds_before_and_after": {"adsorbate O (which had bonds to 1 C and 1 H)": [-1.11, -1.11], "adsorbate H (which had bonds to 1 C)": [0.0, -0.03], "surface Ir (which had 5 O among its neighbours)": [1.64, 1.77]}}, "dipole_of_the_free_adsorbate_debye": 1.54, "work_function_clean_and_covered_eV": [6.08, 5.18], "d_band_centre_of_the_clean_site_from_the_fermi_level_eV": {"Ir": -1.92}, "other_relaxed_structures": [{"binding": "Its O is bonded to 1 Ir of the surface. It donates 1 hydrogen bond.", "closest_bonds": ["adsorbate O (which had bonds to 1 C and 1 H) to surface Ir (which had 5 O among its neighbours), 2.08 Å"], "energy_from_the_same_zero_eV": -2.34}], "structure": {"about": "In Å, from the slab's nearest atom, with z along the outward normal.", "cell_ang": [[11.395, 0.0, 0.0], [-4.374, 10.522, 0.0], [0.0, 0.0, 30.0]], "adsorbate": ["C -0.64 3.67 1.25", "C 0.77 3.20 1.58", "O 1.31 2.15 0.74", "H -1.33 2.87 0.97", "H -0.60 4.58 0.55", "H -1.07 4.18 2.11", "H 1.50 4.01 1.52", "H 0.77 2.80 2.60", "H 0.73 1.31 0.69"], "nearest_atoms_of_the_slab": ["O 0.00 0.00 0.00", "Ir -0.92 4.25 -1.25", "Ir 1.67 2.48 -1.28", "O -2.68 1.64 -0.04", "O 1.06 4.38 -1.22", "O -1.59 6.15 -1.14", "O -0.31 2.36 -1.38", "O 2.34 0.60 -1.28", "O 3.44 5.14 -0.02", "O 0.81 6.87 -0.02", "Ir -1.39 0.75 -1.22", "O -2.93 4.13 -1.22", "Ir 1.26 -1.01 -1.19", "O 3.66 2.62 -1.14", "Ir 2.13 6.01 -1.20", "Ir -4.02 2.50 -1.20", "O -0.07 -0.14 -2.42", "Ir -0.50 7.76 -1.19", "O 2.58 -1.86 -0.03", "O -0.87 4.40 -3.18", "Ir -3.57 6.00 -1.28", "O -2.71 1.62 -2.44", "Ir 4.31 0.74 -1.30"]}}, "as_the_other_functionals_relaxed_it": {"rev-vdW-DF2": {"lattice_longer_by_percent": 0.6, "bond_from_its_O_to_Ir_ang": 2.09}, "vdW-DF2": {"lattice_longer_by_percent": 3.3, "binding": "Its O is bonded to 1 Ir of the surface. It donates 1 hydrogen bond.", "bond_from_its_O_to_Ir_ang": 2.16}}, "orbital_levels_from_the_vacuum_eV": {"about": "An empty level within 1.2 eV of the vacuum is left out.", "r²SCAN+rVV10": {"free_adsorbate": {"highest_filled": -6.51}}}, "runs_below": "They are those on the slab with its adsorbate, and any that ran out of memory. The references' had like inputs, and are left out with their warnings. The first steps were stopped after six on purpose, which the DFT code can call a failure.", "run_times": ["relaxations with a learned potential, and not DFT (117 atoms): 40 s on one shared H100.", "search for poses with the learned potential PET-MAD-S 1.6.0 and D3 (117 atoms): 1,232 s on 16 vCPUs (AMD EPYC).", "r²SCAN+rVV10 first steps from several poses in the DFT code, 3 runs (117 atoms): 1,321 to 2,521 s each on 8 vCPUs (AMD EPYC, Intel Xeon).", "r²SCAN+rVV10 relaxation, 3 runs (117 atoms): 199 to 894 s each on 8 vCPUs (AMD EPYC, Intel Xeon).", "r²SCAN+rVV10 single point, 3 runs (117 atoms): 804 to 1,266 s each on 16 vCPUs (AMD EPYC, Intel Xeon).", "rev-vdW-DF2 relaxation, 2 runs (117 atoms): 408 to 453 s each on 8 vCPUs (Intel Xeon).", "rev-vdW-DF2 single point, 2 runs (117 atoms): 68 to 72 s each on 16 vCPUs (AMD EPYC).", "vdW-DF2 relaxation, 2 runs (117 atoms): 378 to 519 s each on 8 vCPUs (AMD EPYC).", "vdW-DF2 single point, 2 runs (117 atoms): 85 to 87 s each on 16 vCPUs (AMD EPYC)."]}